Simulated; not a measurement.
{"formula": "AlTi2VO6", "space_group": "P1", "property": "effective masses", "method": {"name": "r²SCAN+U without spin–orbit coupling or phonons, as the bare bands' conductivity masses, averaged over each edge's carriers at 300 K", "program": "The DFT code and BoltzTraP2 26.3.1"}, "notes": ["A carrier's mass is the harmonic mean over directions.", "The distance to the next band is the least at one k-point, among the states within 0.1 eV of the edge.", "The moments are held in their order, which a real crystal may have lost at 300 K. Another order, even of nearly the same energy, can halve or double a heavy mass.", "These masses can depend strongly on the U, and with the same U two codes differed by a quarter in one of our tests. Real carriers in such a crystal may hop as small polarons, which are left out.", "The remaining notes are on the crystal's structure and ground state.", "In our tests on oxides, the gap in r²SCAN with a U missed measured ones by 0.5 eV on average, and was about as often too wide as too narrow.", "r²SCAN+U can choose the wrong magnetic order, or give one to a crystal that really has none.", "With a U, an order of the d orbitals can distort a crystal far more than it really does."], "caution": "Some of these results are doubtful; see the notes after them.", "structure": {"cell": {"a": 5.04, "b": 5.042, "c": 5.385, "alpha": 62.12, "beta": 89.85, "gamma": 60.13}, "sites": [["Al", "1a", 0, 0, 0], ["Ti", "1a", 0.3008, 0.4037, 0.8977], ["Ti", "1a", 0.7986, 0.4038, 0.3943], ["V", "1a", 0.4975, 0.0058, 0.4958], ["O", "1a", 0.0743, 0.1934, 0.197], ["O", "1a", 0.1865, 0.2, 0.7135], ["O", "1a", 0.3878, 0.5391, 0.1982], ["O", "1a", 0.6106, 0.4792, 0.7167], ["O", "1a", 0.736, 0.8741, 0.199], ["O", "1a", 0.9079, 0.903, 0.712]], "relaxed_in": "r²SCAN+U (U = 1.4 eV on Ti and 1 eV on V)", "starting_structure": "a calculated one from the Alexandria database"}, "values": {"electron_mass_mₑ": 8.5, "electron_masses_by_direction_mₑ": {"at 10° from [011]": 6.9, "at 10° from [11−1]": 8.2, "at 14° from [1−11]": 12}, "electron_density_of_states_mass_mₑ": 14, "effective_density_of_conduction_states_at_300_K_per_cm3": 1.3e+21, "distance_to_the_next_conduction_band_of_its_spin_eV": 0.02, "hole_mass_mₑ": 8.6, "hole_masses_by_direction_mₑ": {"at 6° from [101]": 5.2, "at 7° from the normal to the ac plane": 7.7, "at 9° from [10−1]": 36}, "hole_density_of_states_mass_mₑ": 12, "effective_density_of_valence_states_at_300_K_per_cm3": 9.9e+20, "distance_to_the_next_valence_band_of_its_spin_eV": 0.3}, "ground_state": {"method": "r²SCAN+U", "program": "dft", "energy_above_hull_meV_per_atom": 37, "magnetic_order": "antiferromagnetic"}, "notes_on_the_results": {"notes": ["The gap of these bands, 0.90 eV, is well under HSE06's, 1.61, but HSE06 can overstate the gaps of such compounds, so either may be the nearer.", "The magnetic cell is twice as large as the crystal's primitive cell. That folds the bands, so the next band can be the same one, brought from another wavevector.", "The remaining notes are on the crystal's structure and ground state.", "The crystal's structure is within 0.1 Å of space group R3.", "The crystal's relaxation began in space group R3 with 10 atoms in the primitive cell, and didn't keep that symmetry."], "on_the_method": {"known_error": "We have no test on magnets or on bands as narrow as its electrons' and holes', whose masses depend strongly on the functional and the U, and whose real carriers often hop as small polarons."}}, "run_times": {"this_property": ["r²SCAN+U single point with band energies, 5 runs (20 atoms, 216 k-points, spin-polarised): from 29 s (bands at 2 k-points) to 86 s (bands at 293 k-points) on 16 vCPUs (AMD EPYC), summing to 5.2 min.", "BoltzTraP2, band interpolation and Boltzmann transport (20 atoms, 18 bands, 385 irreducible k-points): 8 s on 4 vCPUs (AMD EPYC).", "Together these used 84 vCPU-minutes."]}}